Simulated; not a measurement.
{"formula": "LaTe2", "space_group": "Immm", "property": "Bader charges", "method": {"name": "r²SCAN+rVV10, with Bader's analysis of the density", "program": "our DFT code", "known_error": "In our tests on over 100 crystals, our DFT code's and VASP's mean charges of an element differed by 0.01 e in the median, and by about 0.3 e at most, in perchlorates, where our DFT code's match a calculation with all the electrons."}, "notes": ["Sites are numbered by element in the order of the structure's list, and are given only where an element's atoms differ by 0.05 e or more.", "A Bader charge is not an oxidation state: in a salt it's usually smaller, and in an alloy it also counts how the atoms share the space.", "Our own script averages the atoms' charges, and gives any maximum of the density on a bond between two like atoms of a non-metal or metalloid to those atoms.", "The values leave out spin–orbit coupling.", "The remaining notes are on the crystal's structure and ground state.", "The ground state's two gaps alone don't show whether spin–orbit coupling has inverted the bands."], "caution": "The crystal's structure or ground state is in some doubt; see the notes after the results.", "values": {"mean_charges_e": {"La": 1.7, "Te": -0.85}, "charges_of_unlike_sites_e": {"Te1": -0.6, "Te2": -1.1}, "mean_basin_volumes_Å3": {"La": 23.0, "Te": 41.5}}, "structure": {"cell": {"a": 4.55, "b": 6.313, "c": 14.764}, "sites": [["La", "4i", 0, 0, 0.3517], ["Te", "4g", 0, 0.2805, 0], ["Te", "4j", 0.5, 0, 0.2028]], "relaxed_in": "r²SCAN+rVV10", "starting_structure": "a calculated one from the Alexandria database"}, "ground_state": {"method": "r²SCAN+rVV10", "program": "our DFT code", "energy_above_hull_meV_per_atom": 80, "magnetic_order": "none"}, "notes_on_the_results": {"notes": ["The remaining notes are on the crystal's structure and ground state.", "The crystal's relaxation began in space group C2/m with 6 atoms in the primitive cell, and ended within 0.03 Å of the higher symmetry of space group Immm.", "The crystal lies 80 meV per atom above another structure of this formula, one from the Materials Project in space group P4bm.", "In r²SCAN+rVV10, a gap as narrow as this crystal's is often half the real one, or less."]}, "run_times": {"this_property": ["Our DFT code, r²SCAN+rVV10 single point with Bader charges (6 atoms, 200 k-points): 36 s on 4 vCPUs (Intel Xeon)."]}}